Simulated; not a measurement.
{"formula": "BaRuSn3", "space_group": "I4mm", "property": "orbital make-up of the electronic states", "method": {"name": "r²SCAN, with Löwdin's projections of the states", "program": "our DFT code", "known_error": "In our tests on 61 crystals, our DFT code and VASP agreed within 0.05 eV on a centre and 1 point on a share nine times in ten, but another choice of orbitals often changes a share by 10 to 60% of itself, and typically moves a centre by 0.1 eV, or by 0.3 for an early metal's d and 0.7 for a metal's p."}, "notes": ["Our DFT code projects the states on free atoms' orbitals, made orthogonal by Löwdin's method, and our own script averages over energy, so counts and shares are approximate.", "A shell's centre is the mean energy of the middle 80% of its filled states, over all its element's atoms, and its marks are the means around their 10% and 90% points. Its count includes its share of the bonds, so a formally empty shell has one too.", "Energies are from the Fermi level, and states are counted down to −12 eV, or −17 for Ba 5p, Sn 5s and Sn 5p. A shell may have gaps between its marks, so its centre is a mean and needn't be a level. Weight in a distant band can pull a mark far out, and the centre too.", "Densities of states are of both spins, and are converged to about 5%, except beside narrow peaks and in dips. Those at the Fermi level are averaged over about 0.1 eV, so beside a steep edge they take in its tail.", "The rest of the states lies in shells that aren't named, such as most elements' outer s, or in no orbital, as between the atoms. Most metals' empty p shells aren't projected on, so their neighbours' counts and shares take in part of that weight.", "The empty d shell of Ba is projected on for the shares, and not for the counts.", "The d shell of Ba is wide enough to take in part of the neighbours' states, so its weight at the Fermi level can be too high.", "These states are calculated without spin–orbit coupling, which would split Ba 5p and Sn 5p."], "structure": {"cell": {"a": 4.905, "c": 11.186}, "sites": [["Ba", "2a", 0, 0, 0], ["Ru", "2a", 0, 0, 0.3403], ["Sn", "2a", 0, 0, 0.5688], ["Sn", "4b", 0, 0.5, 0.2515]], "relaxed_in": "r²SCAN", "starting_structure": "a calculated one from the Alexandria database"}, "values": {"filled_shells": {"Ba 5p": {"electrons_per_atom": 6.0, "centre_eV": -13.4, "lower_mark_eV": -13.5, "upper_mark_eV": -12.7}, "Ru 4d": {"electrons_per_atom": 7.7, "centre_eV": -1.77, "lower_mark_eV": -3.6, "upper_mark_eV": -0.5}, "Sn 5s": {"electrons_per_atom": 1.5, "centre_eV": -7.07, "lower_mark_eV": -9.1, "upper_mark_eV": -3.6}, "Sn 5p": {"electrons_per_atom": 2.7, "centre_eV": -2.43, "lower_mark_eV": -6.6, "upper_mark_eV": -0.5}}, "states_at_the_fermi_level_per_eV_per_atom": 0.78, "mean_states_per_eV_per_atom_in_ranges_from_the_fermi_level": {"−1.5 to 0 eV": 0.93, "−0.3 to 0 eV": 0.75, "0 to 0.3 eV": 0.53, "0 to 1.5 eV": 0.4}, "shares_at_the_fermi_level_percent": {"Sn 5p": 41, "Ru 4d": 31, "Ba 5d": 18, "Sn 5s": 6, "the rest": 5}, "states_at_the_fermi_level_per_eV_per_atom_of_its_element": {"Ba 5d": 0.68, "Ru 4d": 1.21, "Sn 5s": 0.08, "Sn 5p": 0.53}}, "ground_state": {"method": "r²SCAN", "program": "our DFT code", "energy_above_hull_meV_per_atom": 53, "magnetic_order": "none"}, "notes_on_the_results": {"notes": ["Within 1.5 eV of the Fermi level the density of states, per eV and atom and averaged over about 0.1 eV, is highest (1.55) at −1.35 eV. It stays above half of that from −1.73 to −0.83 eV, which reaches beyond those 1.5 eV. Within 1.5 eV of the Fermi level it is lowest (0.31) at the upper end of that range."]}, "run_times": {"this_property": ["Our DFT code, r²SCAN single point with density of states, 2 runs (5 atoms, 8×8×8 k-mesh, 15×15×15 k-mesh for the density of states): 71 to 74 s each on 4 vCPUs (AMD EPYC).", "Of these, the runs added for the analysis of the shells (methods run: r²SCAN) used 4.9 vCPU-minutes.", "Of these, the runs added for the analysis of the Fermi level (methods run: r²SCAN) used 4.7 vCPU-minutes.", "A calculation may also rest on runs that weren't added for it."]}}